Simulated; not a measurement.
{"formula": "Rb4NaCuO2Se", "space_group": "P4/mmm", "property": "spin–orbit splittings at the band edges", "method": {"name": "r²SCAN with spin–orbit coupling", "program": "dft", "known_error": "In our tests on 11 semiconductors with no atom heavier than tellurium, r²SCAN's split-off energies were typically 5% under the measured ones (in Carrier and Wei, arXiv:cond-mat/0403409), while its gaps are usually too narrow, and its spin splittings have had only one test against measurement (Sakano et al., arXiv:1205.3005)."}, "notes": ["The bands, and so the gap, were made self-consistent with spin–orbit coupling, with no atom moved.", "The crystal has an inversion, which with time reversal keeps every level twofold, so no band's spins are split.", "The remaining notes are on the crystal's structure and ground state.", "r²SCAN binds monovalent Cu in oxides too weakly against divalent Cu and the metal, by about 0.1 eV for each Cu atom in our test against measurement. So it makes Cu₂O unstable against CuO and Cu, though the real one is stable.", "r²SCAN+rVV10 puts Cu's and Ag's filled d levels too high, so such a compound's gap is typically 0.6 to 1.1 eV too narrow, and can close."], "values": {"r²SCAN_gap_without_the_coupling_eV": 1.22, "r²SCAN_gap_with_the_coupling_eV": 1.19, "valence_top_at": "Z", "conduction_bottom_at": "Γ", "valence_spin_splitting_meV": 0, "valence_spin_splitting_coefficient_α_eV_Å": 0, "conduction_spin_splitting_meV": 0, "conduction_spin_splitting_coefficient_α_eV_Å": 0}, "structure": {"cell": {"a": 5.669, "c": 7.991}, "sites": [["Rb", "4i", 0, 0.5, 0.2541], ["Na", "1a", 0, 0, 0], ["Cu", "1b", 0, 0, 0.5], ["O", "2g", 0, 0, 0.2765], ["Se", "1c", 0.5, 0.5, 0]], "relaxed_in": "r²SCAN+rVV10", "starting_structure": "a calculated one from the Open Quantum Materials Database"}, "ground_state": {"method": "r²SCAN+rVV10", "program": "dft", "energy_above_hull_meV_per_atom": 47, "magnetic_order": "none"}, "notes_on_the_results": {"notes": ["Without the coupling, neither edge is a threefold level that lies clear of the other bands, so no split-off energy is given."]}, "run_times": {"this_property": ["r²SCAN single point, 2 runs (9 atoms): 6 s (36 k-points) and 8 s (150 k-points) on 4 vCPUs (Intel Xeon).", "r²SCAN single point with band energies, 2 runs (9 atoms, 36 k-points): 7 s (bands at 13 k-points) and 12 s (bands at 44 k-points) on 4 vCPUs (Intel Xeon).", "r²SCAN+SOC single point with band energies (9 atoms, 36 k-points, with a search for the band edges over many further k-points): 9 s on 16 vCPUs (Intel Xeon).", "Together these used 4.6 vCPU-minutes."]}}